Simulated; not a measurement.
{"formula": "SrMo3O6(PO4)2", "space_group": "P2_1/m", "property": "electronic permittivity and Born charges", "method": {"name": "HSE06 perturbation theory, with the ions held, on the structure from r²SCAN+U (U = 2.7 eV on Mo), in its magnetic order", "program": "dft", "known_error": "In our tests of HSE06 on 15 magnetic insulators, beside four in which it gave no value or didn't finish, the electronic permittivity was typically 6% from the measured one, and no crystal's mean error was much over 10%, except in two compounds of Eu, whose values were 20 and 51% too high, but no tested crystal had a moment on a 4d or 5d metal."}, "notes": ["The indices and the reflectance, at normal incidence, hold well below the gap and above the vibrations, and the polarisability is by Clausius and Mossotti's relation. A single permittivity is a mean over directions, and the single index and the reflectance follow from the mean electronic permittivity. The principal indices are listed lowest first, and the birefringence is their spread.", "Tensors have x along a and y in the plane of a and b, and a Born tensor is that of the atom at its site's listed position, with a row for each direction of the field. An element's sites are numbered in the structure's order.", "The structure's stability wasn't tested in HSE06.", "The remaining notes are on the crystal's structure and ground state.", "The gap in r²SCAN+U may be too narrow, but a U on Mo or W can also open a gap in a crystal that is really a metal.", "r²SCAN+U can choose the wrong magnetic order, or give one to a crystal that really has none.", "A U can give moments to a compound with one d electron that really has none, as it does the metal SrVO₃, and VO₂, whose ions really pair."], "caution": "The crystal's structure or ground state is in some doubt; see the notes after the results.", "structure": {"cell": {"a": 8.36, "b": 6.441, "c": 10.668, "beta": 112.74}, "sites": [["Sr", "2e", 0.0111, 0.25, 0.2471], ["Mo", "2e", 0.3352, 0.25, 0.8766], ["Mo", "2e", 0.748, 0.25, 0.5126], ["Mo", "2e", 0.7613, 0.25, 0.8337], ["P", "2e", 0.3431, 0.25, 0.5612], ["P", "2e", 0.3785, 0.25, 0.1998], ["O", "2e", 0.2742, 0.25, 0.6739], ["O", "2e", 0.4377, 0.25, 0.0805], ["O", "2e", 0.5349, 0.25, 0.3331], ["O", "2e", 0.5412, 0.25, 0.6149], ["O", "2e", 0.5589, 0.25, 0.8848], ["O", "2e", 0.8717, 0.25, 0.7029], ["O", "2e", 0.8944, 0.25, 0.4392], ["O", "2e", 0.9289, 0.25, 0.9854], ["O", "4f", 0.2154, 0.0269, 0.861], ["O", "4f", 0.2594, 0.0637, 0.1921], ["O", "4f", 0.2648, 0.0633, 0.4664]], "relaxed_in": "r²SCAN+U (U = 2.7 eV on Mo)", "starting_structure": "a measured one from the Crystallography Open Database"}, "values": {"electronic_permittivity": 3.53, "refractive_index": 1.88, "principal_refractive_indices": [1.804, 1.815, 2.013], "birefringence": 0.209, "reflectance_below_the_gap": 0.093, "electronic_polarisability_Å3_per_formula_unit": 28.9, "electronic_permittivity_tensor": [[3.46, 0, -0.35], [0, 3.29, 0], [-0.35, 0, 3.84]], "born_charges_e": [{"site": "Sr", "mean": 3.1, "tensor": [[3.42, 0, 0.36], [0, 2.84, 0], [0.01, 0, 3.02]]}, {"site": "Mo1", "mean": 5.21, "tensor": [[5.39, 0, -1.12], [0, 3.79, 0], [-0.88, 0, 6.45]]}, {"site": "Mo2", "mean": 4.86, "tensor": [[3.88, 0, -1.01], [0, 5.08, 0], [-0.02, 0, 5.61]]}, {"site": "Mo3", "mean": 5.23, "tensor": [[5.43, 0, -0.59], [0, 5.09, 0], [-0.97, 0, 5.19]]}, {"site": "P1", "mean": 4.11, "tensor": [[3.5, 0, 0.17], [0, 4.61, 0], [-0.49, 0, 4.24]]}, {"site": "P2", "mean": 4.56, "tensor": [[3.52, 0, -0.29], [0, 4.67, 0], [-0.49, 0, 5.48]]}, {"site": "O1", "mean": -1.95, "tensor": [[-1.53, 0, 0.75], [0, -0.93, 0], [1.24, 0, -3.39]]}, {"site": "O2", "mean": -2.24, "tensor": [[-1.28, 0, 1.29], [0, -1.09, 0], [1.07, 0, -4.37]]}, {"site": "O3", "mean": -2.05, "tensor": [[-1.29, 0, -0.77], [0, -1.11, 0], [-1.46, 0, -3.76]]}, {"site": "O4", "mean": -1.83, "tensor": [[-2.48, 0, -0.22], [0, -1.17, 0], [-0.22, 0, -1.86]]}, {"site": "O5", "mean": -2.33, "tensor": [[-5.19, 0, 0.61], [0, -0.69, 0], [1.36, 0, -1.1]]}, {"site": "O6", "mean": -1.97, "tensor": [[-1.64, 0, 1.08], [0, -0.83, 0], [0.72, 0, -3.44]]}, {"site": "O7", "mean": -1.62, "tensor": [[-2.59, 0, 1.15], [0, -0.76, 0], [1.21, 0, -1.5]]}, {"site": "O8", "mean": -1.7, "tensor": [[-1.24, 0, -0.77], [0, -0.8, 0], [-0.82, 0, -3.07]]}, {"site": "O9", "mean": -1.53, "tensor": [[-1.36, -1.29, -0.17], [-1.09, -2.13, -0.29], [-0.05, 0.08, -1.09]]}, {"site": "O10", "mean": -2.1, "tensor": [[-1.55, -0.4, 0.06], [-0.78, -3.59, -0.2], [0.06, 0.15, -1.16]]}, {"site": "O11", "mean": -2.06, "tensor": [[-1.03, 0.02, -0.21], [-0.34, -3.64, -0.57], [-0.13, -0.89, -1.51]]}]}, "ground_state": {"method": "r²SCAN+U", "program": "dft", "energy_above_hull_meV_per_atom": 1, "magnetic_order": "ferrimagnetic"}, "notes_on_the_results": {"notes": ["The remaining notes are on the crystal's structure and ground state.", "Its opposed Mo moments are equal, as in an antiferromagnet, and it counts as ferrimagnetic only because no symmetry relates their sites.", "A U works against bonds between atoms of Mo or W, and favours moments in their place. In this crystal, atoms of Mo or W have moments, and their polyhedra share edges or faces. Not all such neighbours really bond. But if these do, their moments, their couplings and the gap may be false, and a form with shorter bonds may be more stable. An oxide may also seem much more stable than it is: of 36 with such moments, the U lowered the energy above the hull in 28, and by over 100 meV per atom in 11."]}, "run_times": {"this_property": ["HSE06 single point (40 atoms, 12 k-points, spin-polarised): 4.9 min on 16 vCPUs (AMD EPYC).", "HSE06 DFPT permittivity and Born charges with their ground state (40 atoms, 12 k-points, spin-polarised): 63 min on 32 vCPUs (AMD EPYC).", "Together these used 35 vCPU-hours."]}}